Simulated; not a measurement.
{"formula": "CsSrMn2Cl8", "space_group": "P-3", "property": "band gap", "method": {"name": "HSE06, without phonons or spin–orbit coupling", "program": "dft", "known_error": "In our tests HSE06 and r²SCAN disagreed on which magnets are half-metals, as on Co₂MnSi and Co₂FeSi, and we have no test of one spin's gap against measurement."}, "notes": ["HSE06 exaggerates a metal's splitting of the spins, and can make a half-metal of one that really has no such gap, or no moments.", "The calculation keeps the crystal's symmetry, so it could miss a gap that needs orbitals or charges to order, or atoms to pair.", "The remaining notes are on the crystal's structure and ground state.", "r²SCAN+U+rVV10 can choose the wrong magnetic order, or give one to a crystal that really has none."], "caution": "The crystal's structure or ground state is in some doubt; see the notes after the results.", "values": {"band_gap_eV": 0.0, "gap_of_one_spin_eV": 6.15, "sizes_of_the_largest_moments_within_atomic_spheres_μB": {"Mn": 4.03}}, "structure": {"cell": {"a": 6.584, "c": 9.458}, "sites": [["Cs", "1a", 0, 0, 0], ["Sr", "1b", 0, 0, 0.5], ["Mn", "2d", "1/3", "2/3", 0.2436], ["Cl", "2d", "1/3", "2/3", 0.0057], ["Cl", "6g", -0.0129, 0.3355, 0.3115]], "relaxed_in": "r²SCAN+U+rVV10 (U = 1.7 eV on Mn)", "starting_structure": "a calculated one from the Alexandria database"}, "ground_state": {"method": "r²SCAN+U+rVV10", "program": "dft", "energy_above_hull_meV_per_atom": 138, "band_gap_eV": 0.0, "magnetic_order": "ferromagnetic", "kind_of_order_is_decided_in_this_method": false}, "notes_on_the_results": {"notes": ["The bands touch, cross or nearly do, so any gap is under 0.05 eV.", "The band edges aren't followed once the gap has closed, so how far the bands overlap or have crossed is unknown.", "It is a half-metal in HSE06: the minority spin has a gap of 6.15 eV, with the Fermi level about 1.5 eV above the gap's lower edge.", "In r²SCAN+U+rVV10 it is a half-metal too.", "The remaining notes are on the crystal's structure and ground state.", "The magnetic order is undecided, since the lowest states are too close to rank with confidence.", "The ground state's Fermi level lies about 0.2 eV below a gap of about 4.1 eV, with 1 hole between them for every 12 atoms.", "The crystal comes out as a metal with its U, which suits insulators: a U favours moments, and an order of charges or orbitals that would open a gap can be missed."]}, "run_times": {"this_property": ["HSE06 single point with band energies (12 atoms, 48 k-points, bands at 8 k-points, spin-polarised): 69 s on 16 vCPUs (Intel Xeon).", "HSE06 single point with band energies (12 atoms, 48 k-points, bands at 8 k-points, spin-polarised): 89 s on 32 vCPUs (Intel Xeon).", "PBEsol+U single point, 2 runs (12 atoms, 9 k-points, spin-polarised): 6 s each on 4 vCPUs (Intel Xeon).", "PBEsol+U search for the lowest filling of the orbitals (12 atoms, 9 k-points, spin-polarised, light settings): 5 s on 4 vCPUs (Intel Xeon).", "Together these used 67 vCPU-minutes."]}}